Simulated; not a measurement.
{"formula": "Hf2MnGa", "space_group": "P4/mmm", "property": "Bader charges", "method": {"name": "r²SCAN, with Bader's analysis of the density", "program": "our DFT code", "known_error": "In our tests on over 100 crystals, our DFT code's and VASP's mean charges of an element differed by 0.01 e in the median, and by about 0.3 e at most, in perchlorates, where our DFT code's match a calculation with all the electrons."}, "notes": ["A Bader charge is not an oxidation state: in a salt it's usually smaller, and in an alloy it also counts how the atoms share the space.", "Our own script averages the atoms' charges, and gives any maximum of the density on a bond between two like atoms of a non-metal or metalloid to those atoms.", "Electrons between the atoms, as in an electride, count as an atom's unless the density has a maximum there.", "The values leave out spin–orbit coupling."], "structure": {"cell": {"a": 3.238, "c": 6.408}, "sites": [["Hf", "2g", 0, 0, 0.2343], ["Mn", "1c", 0.5, 0.5, 0], ["Ga", "1d", 0.5, 0.5, 0.5]], "relaxed_in": "r²SCAN", "starting_structure": "a calculated one from the Alexandria database"}, "values": {"mean_charges_e": {"Hf": 1.15, "Mn": -1.13, "Ga": -1.17}, "mean_basin_volumes_Å3": {"Hf": 15.0, "Mn": 17.2, "Ga": 20.0}}, "ground_state": {"method": "r²SCAN", "program": "our DFT code", "energy_above_hull_meV_per_atom": 115, "magnetic_order": "none"}, "run_times": {"this_property": ["Our DFT code, r²SCAN single point with Bader charges (4 atoms, 3,150 k-points): 28 s on 4 vCPUs (AMD EPYC)."]}}